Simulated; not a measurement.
{"formula": "Cs3NaCa2F9", "space_group": "P-3m1", "property": "band gap", "method": {"name": "HSE06, without phonons or spin–orbit coupling", "program": "dft", "known_error": "We have no test on such magnets, and in our tests on 44 magnetic insulators of 3d metals HSE06 missed the measured gap by 0.7 eV on average."}, "notes": ["The least direct gap is taken within one spin.", "The remaining notes are on the crystal's structure and ground state.", "r²SCAN can give a metal moments that are too large, or that the real one lacks, and can choose the wrong order."], "caution": "The crystal's structure or ground state is in some doubt; see the notes after the results.", "structure": {"cell": {"a": 6.365, "c": 7.907}, "sites": [["Cs", "1a", 0, 0, 0], ["Cs", "2d", "1/3", "2/3", 0.344], ["Na", "1b", 0, 0, 0.5], ["Ca", "2d", "1/3", "2/3", 0.8389], ["F", "3e", 0.5, 0, 0], ["F", "6i", 0.1694, 0.8306, 0.6699]], "relaxed_in": "r²SCAN", "starting_structure": "a calculated one from the Alexandria database"}, "values": {"band_gap_eV": 0.07, "gap_type": "indirect", "valence_top_at": "L", "conduction_bottom_at": "H", "least_direct_gap_eV": 0.12, "least_direct_gap_at": "L", "sizes_of_the_largest_moments_within_atomic_spheres_μB": {"F": 0.17}}, "ground_state": {"method": "r²SCAN", "program": "dft", "energy_above_hull_meV_per_atom": 50, "band_gap_eV": 0.0, "magnetic_order": "ferromagnetic", "kind_of_order_is_decided_in_this_method": false}, "notes_on_the_results": {"notes": ["Both edges belong to the minority spin.", "The remaining notes are on the crystal's structure and ground state.", "The magnetic order is undecided, since the lowest states are too close to rank with confidence.", "The ground state's Fermi level lies less than 0.1 eV below a gap of about 8.0 eV, with 1 hole between them for every 15 atoms. The crystal's carriers and moments are those of holes in its anions' p bands. A functional without exact exchange spreads such holes too far, and so can a hybrid on the same symmetric structure. A real crystal would probably trap them, on single anions or in bonds between two, and not be a magnetic metal."]}, "run_times": {"this_property": ["HSE06 single point with band energies, 2 runs (15 atoms, 72 k-points, spin-polarised): 84 s (bands at 2 k-points) and 1.9 min (bands at 5 k-points) on 16 vCPUs (Intel Xeon)."]}}